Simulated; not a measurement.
{"formula": "FrCoF4", "space_group": "P-1", "property": "magnetic ground state among collinear orders", "method": {"name": "r²SCAN+U (U = 2.3 eV on Co)", "program": "dft", "known_error": "On oxides and halides with a U in our tests, it told rightly whether a magnet has a net moment or is an antiferromagnet in 158 of 184, missed measured ordered moments by 0.3 μB on average, and gave an order to 10 of 11 that really have none."}, "notes": ["The moments are spins alone, and a site's is that within a sphere whose radius is about 0.4 of its atom's shortest bond.", "A label such as F1 counts that element's sites, in the structure's order.", "The values with spin–orbit coupling rest on a further run, with no atom moved and the spins started along c. All the others leave it out.", "Nearly all the compounds of Fr from which the hull is built are copies of like elements' compounds, so a missing competing phase is likelier than usual.", "In our tests on five chlorides and bromides, the gap in r²SCAN with a U was up to 1.5 eV too narrow. We have tested no fluoride, whose gap may be several eV too narrow."], "caution": "Some of these results are doubtful; see the notes after them.", "values": {"magnetic_order": "antiferromagnetic", "kind_of_order_is_decided_in_this_method": true, "net_moment_μB_per_formula_unit": 0.0, "site_moments_μB": {"Co": [3.05, -3.05], "F1": [0.04, -0.04], "F2": [0.13, -0.13], "F3": [0.15, -0.15], "F4": [0.21, -0.21]}, "with_spin_orbit": {"sizes_of_spin_moments_μB": {"Co": 3.04, "F": {"from": 0.04, "to": 0.21}}}, "without_it_on_the_same_k_points": {"sizes_of_spin_moments_μB": {"Co": 3.05, "F": {"from": 0.04, "to": 0.21}}}, "list_of_orders": [{"order": "the ground state's order (spins opposed in none of the Co–Co pairs at 3.03 Å, all at 3.08 Å, all at 5.79 Å and none at 6.11 Å)", "energy_meV_per_magnetic_atom": -4.5}, {"order": "spins opposed in none of the Co–Co pairs at 3.03 Å, all at 3.08 Å, all at 5.79 Å and all at 6.11 Å", "energy_meV_per_magnetic_atom": -4.5}, {"order": "spins opposed in none of the Co–Co pairs at 3.03 Å, all at 3.08 Å, none at 5.79 Å and none at 6.11 Å", "energy_meV_per_magnetic_atom": -4.4}, {"order": "spins opposed in none of the Co–Co pairs at 3.03 Å, all at 3.08 Å, none at 5.79 Å and all at 6.11 Å", "energy_meV_per_magnetic_atom": -4.4}, {"order": "parallel spins", "energy_meV_per_magnetic_atom": 0}, {"order": "spins opposed in all of the Co–Co pairs at 3.03 Å, all at 3.08 Å, all at 5.79 Å and none at 6.11 Å", "energy_meV_per_magnetic_atom": 0.6}]}, "structure": {"cell": {"a": 5.117, "b": 6.815, "c": 7.464, "alpha": 112.7, "beta": 108.53, "gamma": 92.9}, "sites": [["Fr", "2i", 0.0672, 0.1881, 0.3439], ["Co", "2i", 0.316, 0.6036, 0.1198], ["F", "2i", 0.0662, 0.3226, 0.9804], ["F", "2i", 0.291, 0.6385, 0.3748], ["F", "2i", 0.3563, 0.529, 0.8398], ["F", "2i", 0.5147, 0.1215, 0.7924]], "relaxed_in": "r²SCAN+U (U = 2.3 eV on Co)", "starting_structure": "a guess, made by putting other elements into another crystal's structure, with its cell estimated from like compounds, by learned potentials and a fit to DFT's volumes"}, "ground_state": {"method": "r²SCAN+U", "program": "dft", "energy_above_hull_meV_per_atom": 23}, "notes_on_the_results": {"notes": ["By their coarse meshes of k-points, the list's energies can be several meV off.", "The crystal lies 23 meV per atom above another structure of this formula, one built by analogy with a form of CsFeF₄, in space group P4/nmm.", "Spins are parallel out to 3.03 Å, and opposed in all of the Co–Co pairs at 3.09 Å. The spins form alternating (110) layers, 3.4 Å apart.", "This is the lowest state found from 17 collinear starts. The list's distances and energies, per Co, are from rougher runs with fewer k-points, on the structure relaxed from parallel spins. With the two compared states relaxed and with the full k-points, this state lies 5.3 meV per Co below parallel spins. The list leaves out further states, from −0.1 up.", "The electrons with a U may settle in several states, and this is the lowest that a search found in this cell."]}}